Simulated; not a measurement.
{"material": "amorphous SiO₂ on AlGaAs₂", "family": "amorphous insulators on silicon, germanium and other cubic channels", "design": {"channel": "AlGaAs2", "host": "Si", "guest": null, "share": 0.5, "nitrogen": 0}, "what": "one periodic stack of amorphous SiO₂ and AlGaAs₂(001), with two interfaces", "formula": "Al24Ga24As40O110Si49", "method": "A stack is periodic, with two abrupt interfaces on AlGaAs₂(001), and has no native oxide, interlayer, hydrogen or fixed charge. Both of the channel's faces end in Al and Ga. The insulator has just enough extra anions to take the electrons of the faces' cut bonds. The channel is an unstrained, ordered cell of eight atoms, and not a random alloy. The insulator was melted and quenched between the faces by the learned potential PET-MAD, with every mass set to 25 u, under restraints that keep the channel whole, its back bonds free of anions, the anions apart and the film unpolarised. Then r²SCAN relaxed it for up to about eight steps at one k-point, with the channel's inner planes held, and lined up the two sides by the potentials at their atoms. The insulator's edges are medians over 6 cells of the glass alone, which PET-MAD quenched and r²SCAN relaxed. They are from PBE0 with 1/ε∞ of exact exchange, in one snapshot of PET-MAD's zero-point and 300 K vibrations. The channel's edges are HSE06's at r²SCAN's lattice, with the valence edge raised as spin–orbit coupling raises r²SCAN's. The code is our DFT code, but for the channel's lattice and spin–orbit shift and the glass's ε∞, which are VASP's.", "check_against_measurements": {"summary": "This method failed its check, against internal photoemission from one group on 12 channels and photoemission from seven groups on silicon. Between channels, a change in the insulator's conduction edge over the channel's valence edge was 0.68 eV off (root mean square), where 0.5 was allowed and predicting no change gives 0.70. A change of insulator was 0.69 eV off for electrons, against 0.64, and 0.87 for holes, against 0.92. Without silica, both were about twice as far off as predicting no change. Against internal photoemission, the conduction edges of insulators other than silica lay 0.5 eV too low on silicon, on average, and 0.5 eV too high on germanium. Barriers for holes were 0.7 eV too high on average, and Al₂O₃'s and HfO₂'s on silicon 0.9 to 2.3 eV too high. Nine of the alloy channels weren't compared, SiGe among them. The channel's gap, which the barrier for electrons subtracts, is unchecked, as are the density, the permittivity and the bonds.", "properties": {}}, "caveats": ["The potential feels no long-range field, and it sets where the ions near the interface end up, and so the interface's dipole. Melting eight pairs again in r²SCAN moved their mean barriers by up to 0.7 eV, and the standard errors leave that out.", "A stack has a gap if r²SCAN gives it over 0.3 eV at its one k-point. The others are averaged in, and the mean is unsound if they are the majority.", "By our own rule, a cell is partly crystallised if its cations' strongest Bragg peak is over half a perfect crystal's. Glassy ones have 0.15 to 0.4 of it, and some lie between.", "The hybrid's gaps of these glasses can miss those of real films by about 2 eV either way. Silica's is 9.9 eV against a measured 8.9 (Afanas'ev and Stesmans, 2000)."], "this_stack": {"electron_barrier_ev": 3.119, "hole_barrier_ev": 4.975, "r2scan_gap_at_one_k_point_ev": 2.107}, "mean_of_all_stacks": {"electron_barrier_ev": 2.857, "hole_barrier_ev": 5.237, "percent_with_a_gap": 90.0}, "partly_crystallised": false, "strongest_bragg_peak_of_the_cations": 0.205, "mean_atom_of_the_channel_faces": {"bonds_to_insulator_anions": 2.0, "bonds_to_insulator_cations": 0.25, "bonds_along_the_face": 0.0, "share_with_under_four_bonds": 0.125}, "largest_force_left_ev_angstrom": 0.137, "quench_ps": 13.8, "structure_from_learned_potential": {"lattice_angstrom": [[11.347, 0.0, 0.0], [0.0, 11.347, 0.0], [0.0, 0.0, 33.065]], "sites_fractional": [["Al", 0.966, 0.0004, 0.4339], ["Ga", 0.2449, 0.2669, 0.4248], ["Al", 0.9956, 0.5243, 0.4398], ["Ga", 0.2668, 0.7571, 0.4259], ["Al", 0.5236, 0.0291, 0.4298], ["Ga", 0.7467, 0.2407, 0.4111], ["Al", 0.5305, 0.4986, 0.4455], ["Ga", 0.7042, 0.713, 0.4168], ["As", 0.1137, 0.3951, 0.3881], ["As", 0.3699, 0.1239, 0.3873], ["As", 0.1144, 0.8752, 0.3913], ["As", 0.385, 0.6126, 0.3912], ["As", 0.6153, 0.3838, 0.3861], ["As", 0.8881, 0.1192, 0.377], ["As", 0.6137, 0.8794, 0.3848], ["As", 0.8776, 0.6269, 0.3872], ["Al", 0.0078, 0.26, 0.342], ["Ga", 0.2468, 0.9971, 0.345], ["Al", 0.0016, 0.7517, 0.3438], ["Ga", 0.2513, 0.5036, 0.3451], ["Al", 0.4952, 0.2491, 0.3438], ["Ga", 0.7488, 0.9961, 0.3412], ["Al", 0.4923, 0.7451, 0.3438], ["Ga", 0.7503, 0.4985, 0.3435], ["As", 0.1246, 0.125, 0.3003], ["As", 0.3754, 0.375, 0.3003], ["As", 0.1246, 0.625, 0.3003], ["As", 0.3754, 0.875, 0.3003], ["As", 0.6246, 0.125, 0.3003], ["As", 0.8754, 0.375, 0.3003], ["As", 0.6246, 0.625, 0.3003], ["As", 0.8754, 0.875, 0.3003], ["Al", 0.0, 0.0, 0.2574], ["Ga", 0.25, 0.25, 0.2574], ["Al", 0.0, 0.5, 0.2574], ["Ga", 0.25, 0.75, 0.2574], ["Al", 0.5, 0.0, 0.2574], ["Ga", 0.75, 0.25, 0.2574], ["Al", 0.5, 0.5, 0.2574], ["Ga", 0.75, 0.75, 0.2574], ["As", 0.1246, 0.375, 0.2145], ["As", 0.3754, 0.125, 0.2145], ["As", 0.1246, 0.875, 0.2145], ["As", 0.3754, 0.625, 0.2145], ["As", 0.6246, 0.375, 0.2145], ["As", 0.8754, 0.125, 0.2145], ["As", 0.6246, 0.875, 0.2145], ["As", 0.8754, 0.625, 0.2145], ["Al", 0.0, 0.25, 0.1716], ["Ga", 0.25, 0.0, 0.1716], ["Al", 0.0, 0.75, 0.1716], ["Ga", 0.25, 0.5, 0.1716], ["Al", 0.5, 0.25, 0.1716], ["Ga", 0.75, 0.0, 0.1716], ["Al", 0.5, 0.75, 0.1716], ["Ga", 0.75, 0.5, 0.1716], ["As", 0.1246, 0.125, 0.1287], ["As", 0.3754, 0.375, 0.1287], ["As", 0.1246, 0.625, 0.1287], ["As", 0.3754, 0.875, 0.1287], ["As", 0.6246, 0.125, 0.1287], ["As", 0.8754, 0.375, 0.1287], ["As", 0.6246, 0.625, 0.1287], ["As", 0.8754, 0.875, 0.1287], ["Al", 0.0018, 0.001, 0.0829], ["Ga", 0.2536, 0.2473, 0.0892], ["Al", 0.0027, 0.5008, 0.0847], ["Ga", 0.2511, 0.7466, 0.0845], ["Al", 0.5096, 0.9934, 0.0886], ["Ga", 0.7528, 0.2484, 0.0833], ["Al", 0.5026, 0.4983, 0.0839], ["Ga", 0.7599, 0.7429, 0.0882], ["As", 0.134, 0.3692, 0.0467], ["As", 0.3848, 0.1242, 0.0513], ["As", 0.1326, 0.8737, 0.0389], ["As", 0.3839, 0.6319, 0.0402], ["As", 0.6243, 0.3699, 0.0394], ["As", 0.8782, 0.1266, 0.0377], ["As", 0.6354, 0.8657, 0.049], ["As", 0.8865, 0.6361, 0.0409], ["Al", 0.0145, 0.2616, 0.9976], ["Ga", 0.2926, 0.9869, 0.0061], ["Al", 0.9868, 0.78, 0.9926], ["Ga", 0.2686, 0.4801, 0.005], ["Al", 0.4838, 0.2351, 0.9995], ["Ga", 0.7551, 0.9751, 0.0007], ["Al", 0.514, 0.768, 0.9979], ["Ga", 0.7382, 0.5244, 0.0046], ["O", 0.4586, 0.9441, 0.9112], ["O", 0.1793, 0.2763, 0.7401], ["Si", 0.6248, 0.7807, 0.8266], ["O", 0.2414, 0.7121, 0.7185], ["O", 0.3198, 0.4486, 0.714], ["Si", 0.2692, 0.4273, 0.5666], ["O", 0.7319, 0.4947, 0.5756], ["O", 0.4656, 0.3763, 0.6533], ["O", 0.6271, 0.6523, 0.9834], ["Si", 0.7417, 0.2185, 0.7093], ["O", 0.5056, 0.4981, 0.8526], ["Si", 0.1655, 0.1006, 0.9351], ["Si", 0.3867, 0.4208, 0.9397], ["O", 0.068, 0.4815, 0.7224], ["Si", 0.4905, 0.133, 0.7211], ["Si", 0.0394, 0.1246, 0.5821], ["O", 0.7504, 0.3009, 0.7495], ["Si", 0.1084, 0.1923, 0.8518], ["Si", 0.0056, 0.6584, 0.9057], ["O", 0.3569, 0.8647, 0.7635], ["Si", 0.4686, 0.3088, 0.6101], ["O", 0.2835, 0.0609, 0.9575], ["Si", 0.4229, 0.0598, 0.5143], ["O", 0.9184, 0.746, 0.5328], ["Si", 0.2435, 0.7785, 0.7637], ["O", 0.3965, 0.3416, 0.8995], ["O", 0.9731, 0.1616, 0.8652], ["O", 0.4883, 0.9932, 0.478], ["O", 0.4922, 0.0521, 0.7621], ["Si", 0.7121, 0.4594, 0.6911], ["O", 0.411, 0.0575, 0.6889], ["O", 0.3692, 0.3547, 0.4441], ["O", 0.501, 0.1729, 0.6188], ["Si", 0.4387, 0.8092, 0.8968], ["O", 0.9925, 0.523, 0.9186], ["O", 0.9362, 0.4207, 0.5408], ["O", 0.8836, 0.697, 0.8829], ["O", 0.5839, 0.8423, 0.7855], ["O", 0.6483, 0.1169, 0.4401], ["O", 0.8461, 0.1245, 0.7121], ["O", 0.9691, 0.2448, 0.7705], ["O", 0.2842, 0.7894, 0.5593], ["Si", 0.7787, 0.117, 0.5667], ["O", 0.9074, 0.4265, 0.4627], ["O", 0.6245, 0.1407, 0.7047], ["O", 0.5152, 0.786, 0.8572], ["O", 0.4178, 0.2021, 0.5064], ["Si", 0.2345, 0.6726, 0.8539], ["O", 0.9426, 0.8162, 0.8161], ["O", 0.3865, 0.3421, 0.9814], ["O", 0.1306, 0.3345, 0.8478], ["O", 0.6204, 0.6209, 0.4483], ["Si", 0.0865, 0.1601, 0.4978], ["O", 0.2608, 0.5318, 0.8569], ["O", 0.7309, 0.0933, 0.5207], ["O", 0.9594, 0.6737, 0.7527], ["O", 0.5778, 0.4625, 0.7119], ["O", 0.826, 0.5154, 0.7148], ["Si", 0.9991, 0.3885, 0.5832], ["O", 0.52, 0.1315, 0.9635], ["O", 0.8788, 0.0969, 0.9359], ["Si", 0.9795, 0.8079, 0.7692], ["O", 0.5352, 0.8785, 0.7107], ["O", 0.0594, 0.0481, 0.47], ["O", 0.7407, 0.3237, 0.6757], ["Si", 0.875, 0.193, 0.8994], ["O", 0.3199, 0.7828, 0.4767], ["Si", 0.2321, 0.6783, 0.5842], ["Si", 0.8684, 0.818, 0.8575], ["O", 0.1022, 0.0458, 0.6172], ["O", 0.8191, 0.2232, 0.4613], ["Si", 0.0473, 0.9339, 0.6402], ["O", 0.1983, 0.4685, 0.7841], ["O", 0.9447, 0.3918, 0.9856], ["O", 0.5104, 0.4936, 0.9411], ["O", 0.3515, 0.3437, 0.823], ["O", 0.0333, 0.7298, 0.9467], ["O", 0.0995, 0.2032, 0.9599], ["Si", 0.9398, 0.0186, 0.715], ["O", 0.0892, 0.6679, 0.5632], ["O", 0.6621, 0.642, 0.8207], ["O", 0.4467, 0.2671, 0.7262], ["O", 0.4879, 0.0335, 0.5567], ["O", 0.8301, 0.9804, 0.4582], ["Si", 0.3986, 0.3406, 0.4922], ["O", 0.7213, 0.4367, 0.8633], ["O", 0.44, 0.91, 0.9878], ["Si", 0.4582, 0.9292, 0.6729], ["O", 0.5634, 0.2761, 0.8446], ["O", 0.8588, 0.6699, 0.6062], ["Si", 0.4553, 0.3636, 0.8551], ["Si", 0.6382, 0.55, 0.8573], ["O", 0.9679, 0.2323, 0.5097], ["O", 0.0809, 0.9828, 0.9367], ["O", 0.1339, 0.4332, 0.58], ["Si", 0.8578, 0.324, 0.7808], ["O", 0.7342, 0.849, 0.8462], ["Si", 0.2305, 0.4194, 0.8283], ["Si", 0.956, 0.7351, 0.5805], ["O", 0.7364, 0.1984, 0.8873], ["O", 0.9027, 0.3236, 0.9134], ["O", 0.8005, 0.2734, 0.8211], ["O", 0.7744, 0.497, 0.9514], ["Si", 0.9009, 0.4375, 0.9419], ["O", 0.9064, 0.9073, 0.744], ["O", 0.1363, 0.8682, 0.6707], ["O", 0.1027, 0.6858, 0.871], ["Si", 0.6934, 0.366, 0.5597], ["O", 0.9104, 0.0665, 0.5724], ["Si", 0.9411, 0.9684, 0.9325], ["Si", 0.5499, 0.0508, 0.5999], ["Si", 0.0457, 0.7134, 0.5125], ["Si", 0.8076, 0.537, 0.6136], ["O", 0.0124, 0.2546, 0.5988], ["Si", 0.4917, 0.9086, 0.7566], ["O", 0.7156, 0.54, 0.6506], ["O", 0.9267, 0.4586, 0.6186], ["O", 0.2952, 0.3987, 0.52], ["O", 0.6504, 0.6293, 0.898], ["O", 0.2734, 0.5015, 0.9494], ["O", 0.1175, 0.8436, 0.7659], ["O", 0.9066, 0.4586, 0.7827], ["Si", 0.7589, 0.0956, 0.4733], ["O", 0.2138, 0.6864, 0.6327], ["O", 0.5243, 0.9445, 0.6307], ["O", 0.557, 0.3541, 0.5746], ["O", 0.7651, 0.2545, 0.58], ["O", 0.9406, 0.9718, 0.6689], ["O", 0.7362, 0.3552, 0.5132], ["Si", 0.9436, 0.5344, 0.7423], ["O", 0.3603, 0.8316, 0.6638], ["O", 0.1891, 0.1377, 0.8879], ["O", 0.1197, 0.8322, 0.5074], ["O", 0.138, 0.1384, 0.8069], ["O", 0.0644, 0.0738, 0.7312], ["Si", 0.4514, 0.3924, 0.7018], ["Si", 0.5777, 0.6164, 0.9387], ["O", 0.6911, 0.0449, 0.5957], ["Si", 0.5177, 0.9934, 0.9535], ["O", 0.5119, 0.4284, 0.4918], ["O", 0.6524, 0.9472, 0.9578], ["O", 0.0042, 0.8448, 0.6047], ["O", 0.3093, 0.5645, 0.574], ["O", 0.2973, 0.9885, 0.5171], ["Si", 0.2619, 0.852, 0.5146], ["Si", 0.2377, 0.7693, 0.6728], ["O", 0.1269, 0.1228, 0.5438], ["O", 0.1817, 0.2363, 0.474], ["O", 0.9111, 0.9182, 0.8887], ["O", 0.3116, 0.7574, 0.8841], ["Si", 0.0926, 0.1814, 0.7621], ["O", 0.4822, 0.7301, 0.9377], ["O", 0.8906, 0.8963, 0.9733], ["Si", 0.8783, 0.3437, 0.5009], ["Si", 0.7014, 0.2967, 0.8542], ["Si", 0.1934, 0.4199, 0.7379], ["O", 0.253, 0.7058, 0.8062], ["O", 0.3367, 0.3296, 0.5932], ["O", 0.0558, 0.6252, 0.4755]]}, "structure_after_r2scan": {"lattice_angstrom": [[11.347, 0.0, 0.0], [0.0, 11.347, 0.0], [0.0, 0.0, 33.065]], "sites_fractional": [["Al", 0.9707, 0.9998, 0.4328], ["Ga", 0.2494, 0.2712, 0.425], ["Al", 0.992, 0.5208, 0.439], ["Ga", 0.2647, 0.7538, 0.4247], ["Al", 0.5237, 0.0251, 0.429], ["Ga", 0.7468, 0.2378, 0.4104], ["Al", 0.5191, 0.4834, 0.4453], ["Ga", 0.6965, 0.7047, 0.4185], ["As", 0.1144, 0.3949, 0.3885], ["As", 0.3696, 0.1246, 0.3879], ["As", 0.1133, 0.8724, 0.3911], ["As", 0.3826, 0.611, 0.3903], ["As", 0.6149, 0.3796, 0.3862], ["As", 0.8878, 0.1176, 0.3766], ["As", 0.6132, 0.874, 0.3853], ["As", 0.8732, 0.6269, 0.388], ["Al", 0.0079, 0.2597, 0.3422], ["Ga", 0.2461, 0.9966, 0.3451], ["Al", 0.9989, 0.7492, 0.3438], ["Ga", 0.2502, 0.5037, 0.3443], ["Al", 0.4948, 0.2474, 0.3435], ["Ga", 0.7469, 0.9933, 0.3415], ["Al", 0.491, 0.7434, 0.3435], ["Ga", 0.7494, 0.4977, 0.3437], ["As", 0.1246, 0.125, 0.3003], ["As", 0.3754, 0.375, 0.3003], ["As", 0.1246, 0.625, 0.3003], ["As", 0.3754, 0.875, 0.3003], ["As", 0.6246, 0.125, 0.3003], ["As", 0.8754, 0.375, 0.3003], ["As", 0.6246, 0.625, 0.3003], ["As", 0.8754, 0.875, 0.3003], ["Al", 0.0, 0.0, 0.2574], ["Ga", 0.25, 0.25, 0.2574], ["Al", 0.0, 0.5, 0.2574], ["Ga", 0.25, 0.75, 0.2574], ["Al", 0.5, 0.0, 0.2574], ["Ga", 0.75, 0.25, 0.2574], ["Al", 0.5, 0.5, 0.2574], ["Ga", 0.75, 0.75, 0.2574], ["As", 0.1246, 0.375, 0.2145], ["As", 0.3754, 0.125, 0.2145], ["As", 0.1246, 0.875, 0.2145], ["As", 0.3754, 0.625, 0.2145], ["As", 0.6246, 0.375, 0.2145], ["As", 0.8754, 0.125, 0.2145], ["As", 0.6246, 0.875, 0.2145], ["As", 0.8754, 0.625, 0.2145], ["Al", 0.0, 0.25, 0.1716], ["Ga", 0.25, 0.0, 0.1716], ["Al", 0.0, 0.75, 0.1716], ["Ga", 0.25, 0.5, 0.1716], ["Al", 0.5, 0.25, 0.1716], ["Ga", 0.75, 0.0, 0.1716], ["Al", 0.5, 0.75, 0.1716], ["Ga", 0.75, 0.5, 0.1716], ["As", 0.1246, 0.125, 0.1287], ["As", 0.3754, 0.375, 0.1287], ["As", 0.1246, 0.625, 0.1287], ["As", 0.3754, 0.875, 0.1287], ["As", 0.6246, 0.125, 0.1287], ["As", 0.8754, 0.375, 0.1287], ["As", 0.6246, 0.625, 0.1287], ["As", 0.8754, 0.875, 0.1287], ["Al", 0.9985, 0.0029, 0.0821], ["Ga", 0.2513, 0.2495, 0.0892], ["Al", 0.9998, 0.5024, 0.0845], ["Ga", 0.2475, 0.7497, 0.0845], ["Al", 0.5057, 0.9966, 0.0883], ["Ga", 0.7506, 0.2501, 0.0833], ["Al", 0.5, 0.4996, 0.0839], ["Ga", 0.7568, 0.7457, 0.0881], ["As", 0.1296, 0.3694, 0.0462], ["As", 0.3787, 0.125, 0.0503], ["As", 0.1252, 0.8732, 0.0373], ["As", 0.3793, 0.6341, 0.0402], ["As", 0.6195, 0.3703, 0.0387], ["As", 0.8734, 0.1292, 0.0362], ["As", 0.6308, 0.8686, 0.0486], ["As", 0.8809, 0.6378, 0.0403], ["Al", 0.0077, 0.2683, 0.9965], ["Ga", 0.2821, 0.9906, 0.005], ["Al", 0.9764, 0.7794, 0.991], ["Ga", 0.2617, 0.4842, 0.0056], ["Al", 0.4778, 0.2364, 0.9989], ["Ga", 0.7468, 0.9776, 0.9992], ["Al", 0.5061, 0.7721, 0.9984], ["Ga", 0.7296, 0.529, 0.0043], ["O", 0.4459, 0.9451, 0.9106], ["O", 0.1654, 0.2794, 0.7386], ["Si", 0.6066, 0.7836, 0.8259], ["O", 0.2312, 0.7212, 0.7181], ["O", 0.3064, 0.4514, 0.7122], ["Si", 0.2611, 0.426, 0.5671], ["O", 0.7215, 0.4893, 0.5727], ["O", 0.4577, 0.3688, 0.6536], ["O", 0.6168, 0.6575, 0.9826], ["Si", 0.7267, 0.2237, 0.7086], ["O", 0.4882, 0.5023, 0.8521], ["Si", 0.152, 0.1024, 0.9334], ["Si", 0.377, 0.4224, 0.9402], ["O", 0.0555, 0.4855, 0.7205], ["Si", 0.4767, 0.1408, 0.7218], ["Si", 0.0338, 0.1205, 0.5802], ["O", 0.735, 0.3091, 0.7481], ["Si", 0.0916, 0.1963, 0.8507], ["Si", 0.9874, 0.6574, 0.9028], ["O", 0.3368, 0.8753, 0.7657], ["Si", 0.4592, 0.3045, 0.6097], ["O", 0.2698, 0.0623, 0.9559], ["Si", 0.419, 0.0558, 0.5136], ["O", 0.9113, 0.7436, 0.5303], ["Si", 0.2272, 0.7849, 0.7637], ["O", 0.3856, 0.3441, 0.8996], ["O", 0.9565, 0.1666, 0.8643], ["O", 0.4857, 0.9914, 0.4772], ["O", 0.477, 0.0572, 0.7621], ["Si", 0.6987, 0.4628, 0.6886], ["O", 0.3968, 0.071, 0.6886], ["O", 0.3742, 0.3632, 0.4455], ["O", 0.4928, 0.1688, 0.6173], ["Si", 0.4224, 0.8107, 0.8964], ["O", 0.9769, 0.5196, 0.9129], ["O", 0.9256, 0.4139, 0.5395], ["O", 0.8655, 0.6964, 0.8799], ["O", 0.5659, 0.8452, 0.7845], ["O", 0.6511, 0.1094, 0.4389], ["O", 0.8296, 0.1291, 0.7125], ["O", 0.9543, 0.2537, 0.7681], ["O", 0.2774, 0.7863, 0.5582], ["Si", 0.7702, 0.1116, 0.5657], ["O", 0.9016, 0.4233, 0.4612], ["O", 0.6098, 0.1457, 0.7047], ["O", 0.4965, 0.7871, 0.8562], ["O", 0.4146, 0.1991, 0.5067], ["Si", 0.2173, 0.6767, 0.853], ["O", 0.9185, 0.8173, 0.8127], ["O", 0.379, 0.3434, 0.9817], ["O", 0.1122, 0.3386, 0.8462], ["O", 0.6083, 0.6084, 0.4466], ["Si", 0.0901, 0.1618, 0.4964], ["O", 0.2419, 0.5357, 0.8561], ["O", 0.7247, 0.0871, 0.5196], ["O", 0.946, 0.6782, 0.7488], ["O", 0.565, 0.4695, 0.7099], ["O", 0.814, 0.5182, 0.7117], ["Si", 0.9897, 0.383, 0.5815], ["O", 0.5101, 0.1317, 0.9626], ["O", 0.8597, 0.0926, 0.9336], ["Si", 0.9624, 0.8114, 0.7665], ["O", 0.5063, 0.881, 0.7104], ["O", 0.0694, 0.0527, 0.4665], ["O", 0.7261, 0.3259, 0.6741], ["Si", 0.857, 0.193, 0.8986], ["O", 0.3147, 0.7781, 0.4761], ["Si", 0.2235, 0.679, 0.5843], ["Si", 0.8508, 0.8188, 0.8554], ["O", 0.0942, 0.0382, 0.6152], ["O", 0.8172, 0.2202, 0.4613], ["Si", 0.0267, 0.9334, 0.6384], ["O", 0.1846, 0.4707, 0.7826], ["O", 0.944, 0.4019, 0.9842], ["O", 0.5006, 0.4956, 0.9412], ["O", 0.334, 0.3464, 0.8234], ["O", 0.0142, 0.7245, 0.9447], ["O", 0.0854, 0.205, 0.9579], ["Si", 0.9242, 0.0244, 0.7126], ["O", 0.0811, 0.6696, 0.5629], ["O", 0.6444, 0.6451, 0.8199], ["O", 0.4367, 0.2755, 0.7284], ["O", 0.482, 0.0261, 0.5561], ["O", 0.8376, 0.9789, 0.4588], ["Si", 0.3992, 0.339, 0.4943], ["O", 0.7041, 0.4401, 0.8628], ["O", 0.4301, 0.9117, 0.9874], ["Si", 0.4367, 0.9405, 0.6726], ["O", 0.5477, 0.2811, 0.8424], ["O", 0.8495, 0.663, 0.6031], ["Si", 0.4396, 0.367, 0.8547], ["Si", 0.6211, 0.5536, 0.8569], ["O", 0.9697, 0.231, 0.5077], ["O", 0.0671, 0.9849, 0.9341], ["O", 0.1236, 0.4305, 0.5774], ["Si", 0.8431, 0.3319, 0.7792], ["O", 0.7157, 0.8524, 0.8457], ["Si", 0.2136, 0.4231, 0.8274], ["Si", 0.9444, 0.733, 0.5782], ["O", 0.7201, 0.1989, 0.8844], ["O", 0.8799, 0.3203, 0.9161], ["O", 0.7865, 0.2817, 0.8195], ["O", 0.7663, 0.5032, 0.9512], ["Si", 0.8906, 0.4405, 0.941], ["O", 0.8919, 0.9095, 0.7399], ["O", 0.101, 0.8586, 0.6712], ["O", 0.0844, 0.6917, 0.8687], ["Si", 0.6829, 0.3601, 0.5574], ["O", 0.9036, 0.0646, 0.5706], ["Si", 0.9278, 0.9673, 0.9304], ["Si", 0.5423, 0.0459, 0.5994], ["Si", 0.0399, 0.7124, 0.511], ["Si", 0.797, 0.5315, 0.6107], ["O", 0.0071, 0.2499, 0.5978], ["Si", 0.4718, 0.9138, 0.7569], ["O", 0.7033, 0.5389, 0.6473], ["O", 0.9149, 0.4517, 0.6169], ["O", 0.2962, 0.4004, 0.5212], ["O", 0.6353, 0.633, 0.8973], ["O", 0.2642, 0.5038, 0.9498], ["O", 0.1002, 0.8479, 0.7655], ["O", 0.8917, 0.4666, 0.7806], ["Si", 0.7597, 0.0905, 0.4725], ["O", 0.2051, 0.6916, 0.6327], ["O", 0.513, 0.9449, 0.632], ["O", 0.5472, 0.3502, 0.5742], ["O", 0.7534, 0.2488, 0.5788], ["O", 0.9228, 0.987, 0.6654], ["O", 0.73, 0.3464, 0.5116], ["Si", 0.9303, 0.5387, 0.7396], ["O", 0.3245, 0.862, 0.662], ["O", 0.1742, 0.1412, 0.8861], ["O", 0.1136, 0.8314, 0.5062], ["O", 0.1193, 0.1427, 0.8054], ["O", 0.0482, 0.0789, 0.7296], ["Si", 0.4394, 0.3959, 0.7012], ["Si", 0.5642, 0.6203, 0.9385], ["O", 0.6837, 0.0381, 0.5949], ["Si", 0.5071, 0.9934, 0.9528], ["O", 0.5152, 0.422, 0.4944], ["O", 0.6409, 0.9444, 0.9571], ["O", 0.9818, 0.8453, 0.6031], ["O", 0.2991, 0.5627, 0.5764], ["O", 0.2931, 0.9852, 0.5157], ["Si", 0.2563, 0.849, 0.5134], ["Si", 0.2173, 0.7774, 0.6726], ["O", 0.1237, 0.1195, 0.5426], ["O", 0.1879, 0.2418, 0.4749], ["O", 0.9001, 0.9166, 0.8863], ["O", 0.2942, 0.7604, 0.8835], ["Si", 0.0763, 0.1865, 0.7605], ["O", 0.4663, 0.7309, 0.9368], ["O", 0.8807, 0.8964, 0.9717], ["Si", 0.8724, 0.3366, 0.4985], ["Si", 0.6858, 0.3005, 0.8524], ["Si", 0.1801, 0.4228, 0.7364], ["O", 0.2364, 0.7083, 0.8053], ["O", 0.3259, 0.3277, 0.5943], ["O", 0.0523, 0.6222, 0.4749]]}, "definitions": "The barrier for holes is the channel's valence edge less the insulator's, and that for electrons is the insulator's conduction edge less the channel's. By our own rule, the glass's valence edge passes over one filled level for every 20 anions, which in oxides usually puts it 0.2 to 0.7 eV under the highest, and with nitrogen can put it further. Its conduction edge passes over up to as many empty levels that are spread over fewer than ten atoms.", "run_times": ["r²SCAN and HSE06 on the channel's crystal in our DFT code (8 atoms): 41 s on 16 vCPUs (AMD EPYC).", "melt, quench and vibrations of the glass with PET-MAD, 6 runs (117 atoms): 2,438 to 2,602 s each on 4 vCPUs (AMD EPYC).", "r²SCAN relaxation of the glass in our DFT code, 6 runs (117 atoms): 114 to 294 s each on 16 vCPUs (AMD EPYC, Intel Xeon).", "levels of the glass in our DFT code, once with HSE06 and twice with dielectric-dependent PBE0, 6 runs (117 atoms): 205 to 374 s each on 16 vCPUs (AMD EPYC, Intel Xeon).", "melt and quench of the insulator on the channel with PET-MAD, 10 runs (247 atoms): 1,276 to 3,671 s each on 16 vCPUs (AMD EPYC).", "r²SCAN relaxation of the stack in our DFT code, 10 runs (247 atoms): 168 to 599 s each on 16 vCPUs (AMD EPYC, Intel Xeon)."]}